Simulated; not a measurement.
{"material": "amorphous Al₀.₉Be₀.₁O₀.₈₈N₀.₃₈ on GaN", "family": "amorphous insulators on GaN and silicon carbide", "design": {"channel": "GaN", "host": "Al", "guest": "Be", "share": 0.1, "nitrogen": 0.3}, "what": "one cell of amorphous Al₀.₉Be₀.₁O₀.₈₈N₀.₃₈", "formula": "Al52Be6N22O51", "method": "Quenched from the melt with the learned potential PET-MAD, which also gave the vibrations, and relaxed with its cell in r²SCAN (our DFT code). The gap with vibrations is from one snapshot, so its difference from the gap at rest is noisy. A gap is at Γ. It passes over one filled level for every 20 anions, and up to as many empty ones that are spread over fewer than ten atoms. The optical permittivity is from r²SCAN in VASP.", "check_against_measurements": {"summary": "Barriers for holes were compared with 18 photoemission values from three groups, mostly of simple oxides on GaN. A change of insulator within one group's values was 0.63 eV off, against 1.03 eV for predicting no change, but among the metal oxides alone it was hardly better than predicting no change. Barriers for electrons failed the same check (1.6 eV off, no better than no change), and oxynitrides, the interface's own dipole and the other properties are unchecked.", "properties": {"barrier for holes": {"bar": "missed, with an error in a change of 0.63 eV, where 0.5 was allowed and predicting no change gives 1.03", "least_change_taken_as_resolved": "0.65 eV"}}, "failed": {"barrier for electrons": "an error in a change of 1.63 eV, against a bar of 0.50 and 1.60 for predicting no change"}}, "known_limit": "Against 12 measured cases on GaN and SiC, ten of this method's conduction edges were within about 0.8 eV, as often high as low. MgO's was about 3 eV too low, and that of an oxide of Al and Ti 1.5 eV too high. So a change in the barrier for electrons between insulators was no better than predicting none.", "caveats": ["By our own rule, a cell is partly crystallised if its cations' strongest Bragg peak is over half a perfect crystal's. Glassy ones have 0.15 to 0.4 of it, and some lie between.", "The hybrid's gaps of these glasses can miss those of real films by about 2 eV either way. Silica's is 9.9 eV against a measured 8.9 (Afanas'ev and Stesmans, 2000), and MgO's barriers on GaN are 2.3 eV for holes and 0.1 for electrons, against a measured 1.2 and 2.8 (Supardan and colleagues, 2019)."], "quench_ps": 14.4, "partly_crystallised": false, "gap_ev": {"r2scan": 3.621, "hse06": 4.513, "dielectric_dependent_pbe0": 5.913, "dielectric_dependent_pbe0_with_vibrations": 5.732}, "cations": {"Al": {"anions_around": 4.231, "median_bond_angstrom": 1.83}, "Be": {"anions_around": 3.333, "median_bond_angstrom": 1.641}}, "largest_force_left_ev_angstrom": 0.033, "structure_from_learned_potential": {"lattice_angstrom": [[11.468, 0.0, 0.0], [0.0, 11.468, 0.0], [0.0, 0.0, 11.468]], "sites_fractional": [["Al", 0.248, 0.0952, 0.4162], ["Al", 0.5689, 0.0018, 0.8556], ["Al", 0.4477, 0.8067, 0.5152], ["O", 0.3246, 0.8726, 0.1402], ["O", 0.8798, 0.1631, 0.7448], ["Al", 0.7581, 0.8439, 0.6702], ["Al", 0.8643, 0.6596, 0.5133], ["Al", 0.2107, 0.835, 0.0545], ["Al", 0.0171, 0.1793, 0.0128], ["O", 0.4408, 0.0633, 0.8142], ["O", 0.7719, 0.3464, 0.643], ["Al", 0.5068, 0.4916, 0.512], ["O", 0.5566, 0.6263, 0.9909], ["N", 0.5357, 0.4143, 0.8151], ["O", 0.3655, 0.494, 0.6451], ["N", 0.2512, 0.6583, 0.5219], ["N", 0.2207, 0.0937, 0.2553], ["O", 0.465, 0.0023, 0.228], ["Al", 0.6061, 0.5327, 0.0979], ["O", 0.8529, 0.7711, 0.7684], ["Al", 0.1002, 0.3221, 0.4636], ["O", 0.8491, 0.9823, 0.9896], ["Al", 0.6561, 0.0245, 0.5276], ["N", 0.7329, 0.7836, 0.9904], ["O", 0.9574, 0.6214, 0.6234], ["Al", 0.3406, 0.4793, 0.2572], ["Be", 0.5845, 0.7714, 0.9987], ["N", 0.2515, 0.8568, 0.8957], ["O", 0.7349, 0.7188, 0.5778], ["Al", 0.6153, 0.3105, 0.9178], ["O", 0.1294, 0.4438, 0.5633], ["Be", 0.5406, 0.423, 0.2939], ["O", 0.9651, 0.4204, 0.7632], ["Al", 0.0549, 0.5185, 0.6831], ["O", 0.2227, 0.048, 0.7233], ["Be", 0.7675, 0.8996, 0.9175], ["Al", 0.2268, 0.9206, 0.6346], ["Al", 0.6862, 0.451, 0.7359], ["N", 0.502, 0.3209, 0.5656], ["O", 0.6588, 0.3848, 0.0613], ["Al", 0.3853, 0.1765, 0.9013], ["Al", 0.9961, 0.9314, 0.9694], ["O", 0.6954, 0.7531, 0.3418], ["O", 0.3241, 0.2645, 0.7689], ["Al", 0.4496, 0.8407, 0.2228], ["Al", 0.3317, 0.0316, 0.1436], ["O", 0.3224, 0.335, 0.1917], ["O", 0.5, 0.6647, 0.5691], ["O", 0.9724, 0.6762, 0.1891], ["Al", 0.8294, 0.0356, 0.1405], ["Al", 0.5325, 0.5757, 0.8495], ["Al", 0.7394, 0.1128, 0.7607], ["O", 0.1822, 0.6826, 0.0328], ["Al", 0.2606, 0.7142, 0.3687], ["Al", 0.7887, 0.3029, 0.1148], ["Al", 0.9203, 0.296, 0.6636], ["N", 0.3994, 0.7932, 0.3636], ["Al", 0.3934, 0.8248, 0.8231], ["O", 0.5936, 0.5086, 0.3787], ["O", 0.9727, 0.1058, 0.1459], ["Al", 0.364, 0.6589, 0.6585], ["O", 0.7257, 0.2941, 0.4145], ["O", 0.9226, 0.7785, 0.4299], ["Al", 0.1172, 0.6164, 0.1552], ["N", 0.7403, 0.1629, 0.1687], ["O", 0.1267, 0.7809, 0.3352], ["Al", 0.8872, 0.4145, 0.9031], ["O", 0.3994, 0.1331, 0.4163], ["Al", 0.1621, 0.72, 0.8812], ["Al", 0.0725, 0.871, 0.4551], ["O", 0.5165, 0.8628, 0.9106], ["Al", 0.7799, 0.675, 0.8832], ["Al", 0.2151, 0.1961, 0.6737], ["N", 0.3593, 0.8301, 0.6593], ["N", 0.0569, 0.0683, 0.8994], ["O", 0.6455, 0.1566, 0.8754], ["Al", 0.2038, 0.2455, 0.2097], ["O", 0.635, 0.5022, 0.5962], ["N", 0.866, 0.4022, 0.2269], ["O", 0.4109, 0.6642, 0.8086], ["O", 0.0275, 0.803, 0.8823], ["Al", 0.3836, 0.2808, 0.4662], ["O", 0.2367, 0.5947, 0.2552], ["N", 0.827, 0.8932, 0.2257], ["O", 0.0144, 0.9648, 0.3435], ["N", 0.0743, 0.8974, 0.1125], ["O", 0.5422, 0.2874, 0.2684], ["O", 0.477, 0.2635, 0.9939], ["Al", 0.0804, 0.0233, 0.2176], ["Al", 0.8893, 0.5524, 0.1324], ["O", 0.0447, 0.4941, 0.108], ["N", 0.3646, 0.4389, 0.4127], ["Al", 0.8478, 0.389, 0.39], ["Al", 0.4318, 0.3635, 0.7092], ["Al", 0.9887, 0.8234, 0.2425], ["O", 0.5678, 0.7951, 0.1413], ["O", 0.7309, 0.604, 0.1767], ["O", 0.6364, 0.081, 0.3861], ["Al", 0.2152, 0.018, 0.8828], ["Al", 0.0011, 0.7528, 0.7291], ["O", 0.1041, 0.3243, 0.3054], ["O", 0.9489, 0.3232, 0.4983], ["O", 0.2083, 0.9675, 0.4864], ["O", 0.7741, 0.9304, 0.5286], ["O", 0.1206, 0.2659, 0.0878], ["Be", 0.1608, 0.7099, 0.6156], ["N", 0.6747, 0.6112, 0.7808], ["Be", 0.0067, 0.1342, 0.7829], ["Be", 0.6435, 0.633, 0.6365], ["O", 0.6722, 0.1412, 0.6201], ["Al", 0.6596, 0.2861, 0.5573], ["Al", 0.6687, 0.2023, 0.2989], ["O", 0.0676, 0.2257, 0.6989], ["N", 0.1403, 0.6398, 0.7469], ["Al", 0.7222, 0.7839, 0.1578], ["N", 0.2256, 0.2286, 0.5114], ["N", 0.087, 0.8335, 0.6161], ["Al", 0.0096, 0.3554, 0.1579], ["O", 0.7497, 0.3725, 0.8562], ["Al", 0.4934, 0.0241, 0.3742], ["Al", 0.7034, 0.6032, 0.3369], ["Al", 0.7981, 0.8608, 0.3845], ["N", 0.9158, 0.3046, 0.0139], ["N", 0.2951, 0.0937, 0.0027], ["Al", 0.2656, 0.5026, 0.523], ["N", 0.4815, 0.4847, 0.1803], ["N", 0.7068, 0.9533, 0.7811], ["O", 0.8609, 0.5591, 0.9684], ["O", 0.5295, 0.9395, 0.5038], ["O", 0.8243, 0.5447, 0.4182], ["Al", 0.4689, 0.3278, 0.1324]]}, "structure_after_r2scan": {"lattice_angstrom": [[11.88, 0.122, 0.094], [0.122, 11.454, 0.04], [0.094, 0.04, 11.066]], "sites_fractional": [["Al", 0.2519, 0.0993, 0.4172], ["Al", 0.5736, 0.0021, 0.8526], ["Al", 0.4491, 0.8075, 0.5141], ["O", 0.3219, 0.8722, 0.1389], ["O", 0.8846, 0.1575, 0.7377], ["Al", 0.759, 0.8408, 0.6701], ["Al", 0.865, 0.6565, 0.5093], ["Al", 0.2069, 0.8324, 0.0616], ["Al", 0.0158, 0.1794, 0.0103], ["O", 0.4589, 0.0763, 0.8029], ["O", 0.7732, 0.3456, 0.6398], ["Al", 0.5078, 0.4942, 0.5144], ["O", 0.56, 0.6299, 0.9952], ["N", 0.5406, 0.4138, 0.8177], ["O", 0.3692, 0.4926, 0.6477], ["N", 0.2553, 0.655, 0.5281], ["N", 0.2163, 0.0943, 0.2541], ["O", 0.4579, 0.0026, 0.2248], ["Al", 0.6047, 0.5292, 0.1024], ["O", 0.8543, 0.7682, 0.7678], ["Al", 0.1015, 0.3244, 0.4626], ["O", 0.8536, 0.9808, 0.9866], ["Al", 0.6519, 0.0244, 0.5302], ["N", 0.7297, 0.7869, 0.9916], ["O", 0.9614, 0.6235, 0.6178], ["Al", 0.3353, 0.4791, 0.2497], ["Be", 0.5864, 0.7737, 0.9989], ["N", 0.2476, 0.8557, 0.8955], ["O", 0.7371, 0.716, 0.5751], ["Al", 0.6186, 0.3067, 0.9225], ["O", 0.1327, 0.4464, 0.5595], ["Be", 0.5218, 0.4263, 0.2999], ["O", 0.9608, 0.4193, 0.7566], ["Al", 0.053, 0.5176, 0.6812], ["O", 0.2301, 0.052, 0.7249], ["Be", 0.7707, 0.9006, 0.918], ["Al", 0.2302, 0.9195, 0.6407], ["Al", 0.6871, 0.4501, 0.7371], ["N", 0.5054, 0.321, 0.5639], ["O", 0.66, 0.3829, 0.0673], ["Al", 0.3892, 0.1749, 0.8973], ["Al", 0.9968, 0.931, 0.9714], ["O", 0.6941, 0.7524, 0.3377], ["O", 0.3252, 0.2681, 0.7697], ["Al", 0.4453, 0.8408, 0.2205], ["Al", 0.3274, 0.0307, 0.1428], ["O", 0.3188, 0.3324, 0.1876], ["O", 0.5008, 0.6631, 0.5675], ["O", 0.9692, 0.6757, 0.1947], ["Al", 0.8321, 0.0384, 0.1419], ["Al", 0.5347, 0.5762, 0.852], ["Al", 0.7468, 0.1115, 0.7618], ["O", 0.1792, 0.6821, 0.0374], ["Al", 0.2603, 0.7127, 0.371], ["Al", 0.793, 0.3052, 0.1141], ["Al", 0.9188, 0.2951, 0.6595], ["N", 0.3944, 0.7888, 0.3633], ["Al", 0.3916, 0.8221, 0.8276], ["O", 0.5892, 0.5106, 0.3734], ["O", 0.9719, 0.1062, 0.1485], ["Al", 0.3675, 0.6578, 0.6579], ["O", 0.7267, 0.2958, 0.4101], ["O", 0.9161, 0.774, 0.4203], ["Al", 0.11, 0.6154, 0.1605], ["N", 0.7431, 0.1658, 0.1669], ["O", 0.1281, 0.7799, 0.3412], ["Al", 0.8842, 0.4157, 0.8996], ["O", 0.3981, 0.131, 0.4196], ["Al", 0.1576, 0.7212, 0.8825], ["Al", 0.0865, 0.8799, 0.4592], ["O", 0.5147, 0.8645, 0.9068], ["Al", 0.7769, 0.6745, 0.8846], ["Al", 0.2165, 0.2016, 0.6758], ["N", 0.3607, 0.8295, 0.6597], ["N", 0.0576, 0.0661, 0.898], ["O", 0.6557, 0.1551, 0.881], ["Al", 0.2014, 0.2468, 0.2017], ["O", 0.6354, 0.5004, 0.5939], ["N", 0.8697, 0.4035, 0.2246], ["O", 0.4124, 0.6617, 0.8129], ["O", 0.0265, 0.8037, 0.8832], ["Al", 0.3898, 0.2814, 0.4633], ["O", 0.23, 0.5909, 0.2583], ["N", 0.8252, 0.8961, 0.2266], ["O", 0.0134, 0.9663, 0.3524], ["N", 0.073, 0.8963, 0.1178], ["O", 0.5345, 0.2865, 0.2739], ["O", 0.4802, 0.2569, 0.9944], ["Al", 0.0784, 0.0237, 0.2216], ["Al", 0.8886, 0.5535, 0.1341], ["O", 0.0427, 0.4964, 0.105], ["N", 0.3715, 0.44, 0.4091], ["Al", 0.8469, 0.3867, 0.3899], ["Al", 0.4364, 0.3623, 0.7129], ["Al", 0.9814, 0.8221, 0.2555], ["O", 0.5676, 0.8019, 0.1436], ["O", 0.728, 0.599, 0.1763], ["O", 0.6302, 0.0853, 0.3854], ["Al", 0.2114, 0.0193, 0.886], ["Al", 0.0, 0.7504, 0.7295], ["O", 0.1037, 0.3276, 0.3004], ["O", 0.9525, 0.3246, 0.4957], ["O", 0.2113, 0.9713, 0.4881], ["O", 0.7685, 0.93, 0.5289], ["O", 0.1179, 0.2655, 0.0788], ["Be", 0.1622, 0.7063, 0.6199], ["N", 0.6745, 0.6115, 0.7816], ["Be", 0.0086, 0.1313, 0.7768], ["Be", 0.647, 0.6311, 0.6348], ["O", 0.6761, 0.1426, 0.6206], ["Al", 0.6602, 0.2885, 0.5572], ["Al", 0.6643, 0.2071, 0.2965], ["O", 0.0695, 0.2245, 0.6958], ["N", 0.1314, 0.6352, 0.7512], ["Al", 0.7179, 0.7885, 0.1629], ["N", 0.23, 0.2358, 0.5085], ["N", 0.093, 0.8342, 0.6206], ["Al", 0.0098, 0.3568, 0.1535], ["O", 0.7504, 0.3728, 0.8596], ["Al", 0.4954, 0.028, 0.3721], ["Al", 0.7001, 0.6005, 0.339], ["Al", 0.7923, 0.8572, 0.3856], ["N", 0.9179, 0.3045, 0.0105], ["N", 0.297, 0.0937, 0.9972], ["Al", 0.2698, 0.499, 0.5246], ["N", 0.4734, 0.4821, 0.1734], ["N", 0.7097, 0.9525, 0.781], ["O", 0.8602, 0.5601, 0.9668], ["O", 0.5322, 0.9365, 0.5014], ["O", 0.8184, 0.5412, 0.4202], ["Al", 0.464, 0.325, 0.1332]]}, "run_times": ["r²SCAN and HSE06 on the channel's crystal in our DFT code (4 atoms): 11 s on 16 vCPUs (Intel Xeon).", "melt, quench and vibrations of the glass with PET-MAD, 6 runs (131 atoms): 2,714 to 2,828 s each on 4 vCPUs (AMD EPYC).", "r²SCAN relaxation of the glass in our DFT code, 6 runs (131 atoms): 137 to 775 s each on 16 vCPUs (Intel Xeon).", "levels of the glass in our DFT code, once with HSE06 and twice with dielectric-dependent PBE0, 6 runs (131 atoms): 195 to 457 s each on 16 vCPUs (Intel Xeon).", "melt and quench of the insulator on the channel with PET-MAD, 10 runs (316 atoms): 913 to 2,798 s each on 16 vCPUs (AMD EPYC, Intel Xeon).", "r²SCAN relaxation of the stack in our DFT code, 10 runs (406 atoms): 286 to 985 s each on 16 vCPUs (Intel Xeon)."]}